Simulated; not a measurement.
{"formula": "Cs4Ca3InCl12", "space_group": "Im-3m", "property": "refractive index and optical absorption", "method": {"name": "r²SCAN+rVV10 by independent particles, moved to HSE06's gap, without excitons, local fields, phonons or spin–orbit coupling", "program": "dft", "known_error": "We have no test on magnets, and in our tests on 54 other crystals with direct gaps over 1.2 eV, it missed the refractive index measured below the gap by 3% on average."}, "notes": ["In a magnet one shift for all transitions is crude, and those within an ion's own shell, which colour many such crystals, are missing. Its magnetic order, with its orbitals, has less symmetry than the given structure, and so adds to any difference between polarisations. Domains, or warmth, would average that part out.", "Spin–orbit coupling, which is left out, may change the gap and this spectrum.", "The onsets share the error of HSE06's gap. We have no test on such magnets, and in our tests on 44 magnetic insulators of 3d metals HSE06 missed the measured gap by 0.7 eV on average.", "The remaining notes are on the crystal's structure and ground state.", "r²SCAN+rVV10 can choose the wrong magnetic order, or give one to a crystal that really has none."], "caution": "Some of these results are doubtful; see the notes after them.", "structure": {"cell": {"a": 10.762}, "sites": [["Cs", "8c", 0.25, 0.25, 0.25], ["Ca", "6b", 0, 0.5, 0.5], ["In", "2a", 0, 0, 0], ["Cl", "12d", 0.25, 0, 0.5], ["Cl", "12e", 0.2512, 0, 0]], "relaxed_in": "r²SCAN+rVV10", "starting_structure": "a calculated one from the Alexandria database"}, "values": {"refractive_index_at_long_wavelengths": 1.79, "electronic_permittivity": 3.21, "refractive_index_at_589_nm": 1.72, "abbe_number": null, "onset_of_direct_absorption_at_1_per_μm_eV": 1.2, "onset_above_band_gap_eV": 0.17, "onset_of_direct_absorption_at_10_per_μm_eV": 1.2, "direct_absorption_at_589_nm_per_μm": 0, "efficiency_of_an_ideal_solar_cell_0.5_μm_thick_by_direct_absorption_percent": 2.6}, "ground_state": {"method": "r²SCAN+rVV10", "program": "dft", "energy_above_hull_meV_per_atom": 47, "magnetic_order": "antiferromagnetic"}, "notes_on_the_results": {"notes": ["Every transition is moved up by 0.54 eV, which makes the least direct gap 1.20 eV, as in HSE06. The band gap in HSE06 is 1.02 eV, and without phonons nothing is absorbed between the two. The calculated cell, of 40 atoms, is nearly 8 copies of a smaller one, whose bands it folds together, so the least direct gap here may be an indirect gap of that smaller cell.", "The transition across r²SCAN+rVV10's least direct gap is weak: its Kane energy 2|p|²/m is 0.16 eV, as a mean over polarisations. No transition at that point up to 3.0 eV higher has a mean Kane energy of 1 eV. But absorption is strong just above that gap, so the transition across the least direct gap doesn't describe the edge.", "Some polarisation reaches 1 per μm at 1.20 eV, but from 1.31 to 4.07 eV none does, and only at 4.10 eV do they all. In between, the strongest absorption falls back to 0.00 per μm, at 1.45 eV.", "Up to 8 eV, the mean ε₂, smoothed by 0.1 eV, has peaks of 1.2 at 4.6 eV, 1.0 at 6.0 eV and 4.8 at 7.7 eV.", "The mean index rises by 0.0552 from 656 to 486 nm, for an Abbe number of 13.1, which doesn't count, since the crystal absorbs at or near those wavelengths.", "Sunlight (AM1.5G) offers 47.1 mA/cm² above the band gap of 1.02 eV, of which a film 500 nm thick on a mirror, with no reflection at its front, absorbs 4.3 by direct transitions. With only the radiative loss of a perfect absorber with that gap, a film's efficiency would be 2.6%.", "The order of its spins splits polarisations that the given structure makes alike, so the spread of the onsets is unsure, and the birefringence may owe something to that order.", "A weaker band lies below the main absorption, and the onset at 1 per μm may be either's.", "The remaining notes are on the crystal's structure and ground state.", "In r²SCAN+rVV10, a gap as narrow as this crystal's is often half the real one, or less."]}, "run_times": {"this_property": ["HSE06 single point with band energies (40 atoms, 4 k-points, bands at 7 k-points, spin-polarised): 1.8 min on 32 vCPUs (Intel Xeon).", "r²SCAN+rVV10 single point with independent-particle optics (40 atoms, 32 k-points, 409 bands, k·p interpolation between the k-points, spin-polarised): 4.2 min on 16 vCPUs (Intel Xeon).", "r²SCAN+rVV10 single point with independent-particle optics (40 atoms, 32 k-points, 1 k-point for the optics, 93 empty bands, spin-polarised): 2.6 min on 16 vCPUs (Intel Xeon).", "Together these used 2.8 vCPU-hours."]}}